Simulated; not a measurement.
{"formula": "CsHg2S2Br", "space_group": "Pmmn", "property": "electric field gradients and quadrupole couplings", "method": {"name": "r²SCAN+rVV10", "program": "dft", "known_error": "These runs use's own PAW data, which differ from the ground state's."}, "notes": ["The gradients are for atoms at rest. Vzz is the tensor's principal value of largest size. A coupling is the size of eQVzz/h, for the isotope's tabulated quadrupole moment Q (Stone, IAEA, INDC(NDS)-0833, 2021). A site's number counts its element's sites in the structure's order.", "Spin–orbit coupling is left out, which can move the gradients at and beside Hg. In our tests it moved some heavy elements' by next to nothing, and Bi's in Bi₂Se₃ by over half.", "We haven't compared a gradient at Hg with measurement, so the known error doesn't cover it.", "The remaining notes are on the crystal's structure and ground state.", "The gap in r²SCAN+rVV10 is typically 20 to 30% too narrow, by our tests.", "With spin–orbit coupling a gap in r²SCAN+rVV10 is usually too narrow, so it needn't be nearer the real one than the gap without."], "caution": "Some of these results are doubtful; see the notes after them.", "structure": {"origin_choice": 2, "cell": {"a": 6.088, "b": 6.627, "c": 9.136}, "sites": [["Cs", "2a", 0.25, 0.25, 0.0246], ["Hg", "4e", 0.25, 0.5039, 0.6231], ["S", "2a", 0.25, 0.25, 0.4452], ["S", "2b", 0.25, 0.75, 0.8088], ["Br", "2b", 0.25, 0.75, 0.228]], "relaxed_in": "r²SCAN+rVV10", "starting_structure": "a calculated one from the Alexandria database"}, "values": {"sites": {"Cs": {"Vzz_1e21_V_per_m2": -6.3, "asymmetry": 0.83, "isotope": "133Cs", "quadrupole_coupling_size_MHz": 0.523, "highest_NQR_line_MHz": 0.104}, "Hg": {"Vzz_1e21_V_per_m2": -71.7, "asymmetry": 0.25, "Vzz_axis": "towards a neighbouring S", "isotope": "201Hg", "quadrupole_coupling_size_MHz": 671, "highest_NQR_line_MHz": 339}, "S1": {"Vzz_1e21_V_per_m2": -17.4, "asymmetry": 0.21, "isotope": "33S", "quadrupole_coupling_size_MHz": 29.2, "highest_NQR_line_MHz": 14.7}, "S2": {"Vzz_1e21_V_per_m2": -18.9, "asymmetry": 0.12, "isotope": "33S", "quadrupole_coupling_size_MHz": 31.7, "highest_NQR_line_MHz": 15.9}, "Br": {"Vzz_1e21_V_per_m2": 3.53, "asymmetry": 0.21, "isotope": "79Br", "quadrupole_coupling_size_MHz": 26.3, "highest_NQR_line_MHz": 13.3}}}, "ground_state": {"method": "r²SCAN+rVV10", "program": "dft", "energy_above_hull_meV_per_atom": 80, "magnetic_order": "none"}, "notes_on_the_results": {"notes": ["Where the asymmetry is near 1, Vzz's sign and axis say little.", "The remaining notes are on the crystal's structure and ground state.", "The crystal's relaxation began in space group P2_1/m with 12 atoms in the primitive cell, and ended within 0.03 Å of the higher symmetry of space group Pmmn."]}, "run_times": {"this_property": ["r²SCAN+rVV10 single point with electric field gradients (12 atoms, 96 k-points): 19 s on 4 vCPUs (Intel Xeon)."]}}